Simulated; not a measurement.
{"formula": "Y2ScZrSb2", "space_group": "Immm", "property": "altermagnetism and spin splitting", "method": {"name": "r²SCAN+rVV10", "program": "dft", "known_error": "Its classing of a given order agreed with a second analysis for all 137 antiferromagnets in our tests, so it is as sure as the calculated order and structure."}, "notes": ["The values leave out spin–orbit coupling.", "The remaining notes are on the crystal's structure and ground state.", "r²SCAN+rVV10 can give a metal moments that are too large, or that the real one lacks, and can choose the wrong order."], "structure": {"cell": {"a": 4.296, "b": 4.339, "c": 16.403}, "sites": [["Y", "4i", 0, 0, 0.324], ["Sc", "2b", 0, 0.5, 0.5], ["Zr", "2d", 0.5, 0, 0.5], ["Sb", "4i", 0, 0, 0.1324]], "relaxed_in": "r²SCAN+rVV10", "starting_structure": "a calculated one from the Open Quantum Materials Database"}, "values": {"is_altermagnet": false, "largest_spin_moment_within_a_sphere_μB": 0.91}, "ground_state": {"method": "r²SCAN+rVV10", "program": "dft", "energy_above_hull_meV_per_atom": 27, "magnetic_order": "antiferromagnetic"}, "notes_on_the_results": {"notes": ["In the calculated order, spins are opposed in all of the Zr–Zr pairs at 4.30 Å and in all at 4.34 Å. The real crystal's pattern can be another.", "It isn't an altermagnet, since a translation takes one spin's atoms to the other's, which makes the two spins' bands the same at every k-point. None of the orders that were searched is one."]}}